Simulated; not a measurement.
{"formula": "Rb2Sc2NpSe6", "space_group": "C2/m", "property": "Mössbauer parameters", "of": {"nucleus": "237Np"}, "method": {"name": "r²SCAN+rVV10", "program": "dft", "known_error": "In our tests its isomer shifts missed 6 measured ones by 6 mm/s on average, of a range of 92."}, "notes": ["The parameters are for atoms at rest. They are calculated with harder PAW data than usual. Velocities are for the γ ray of 59.54 keV. The coupling is eQVzz, for the ground level's tabulated quadrupole moment Q of +3886 mb (Stone, IAEA, INDC(NDS)-0833, 2021).", "The isomer shift is against NpAl₂, from the density at the nucleus by a straight line that is fitted to the measured shifts of 6 sites. So few sites, of which only one is in a metal, make the known error itself unsure. The one of Np(VI) was missed by 16 mm/s when it was left out of the fit. We haven't compared this nucleus's calculated couplings with measured ones.", "Spin–orbit coupling is left out, which can move the gradients at and beside Np. In our tests it moved some heavy elements' by next to nothing, and Bi's in Bi₂Se₃ by over half.", "The gradients are those of the magnetic state, whose order, uneven filling of the orbitals or slight distortion can give a site a gradient or an asymmetry that the structure's symmetry forbids.", "The remaining notes are on the crystal's structure and ground state.", "A partly filled 5f shell has several states in r²SCAN, and a calculation can end in one that is up to 0.1 eV per atom above the lowest, with another gap and another ranking of the magnetic orders.", "The ground state's moments on neptunium are the spins alone, without the orbital moments that spin–orbit coupling brings. The real moments on neptunium, and their order, may be quite different, or they may vanish.", "r²SCAN puts the filled 5f levels of neptunium too high and the empty ones too low, so the real gap may be much wider than r²SCAN's.", "With spin–orbit coupling a gap in r²SCAN+rVV10 is usually too narrow, so it needn't be nearer the real one than the gap without.", "r²SCAN+rVV10 can choose the wrong magnetic order, or give one to a crystal that really has none."], "caution": "The crystal's structure or ground state is in some doubt; see the notes after the results.", "structure": {"cell": {"a": 6.9, "b": 12.013, "c": 8.367, "beta": 105.84}, "sites": [["Rb", "4g", 0, 0.1651, 0], ["Sc", "4h", 0, 0.333, 0.5], ["Np", "2c", 0, 0, 0.5], ["Se", "4i", 0.2822, 0, 0.3112], ["Se", "8j", 0.2339, 0.1709, 0.6883]], "relaxed_in": "r²SCAN+rVV10", "starting_structure": "a calculated one from the Alexandria database"}, "values": {"sites": {"Np": {"isomer_shift_mm_per_s": -2, "quadrupole_coupling_mm_per_s": null}}}, "ground_state": {"method": "r²SCAN+rVV10", "program": "dft", "energy_above_hull_meV_per_atom": 0, "magnetic_order": "antiferromagnetic"}, "notes_on_the_results": {"notes": ["At Np the calculation gives a quadrupole coupling eQVzz of +21.63 mm/s, from Vzz = +11.1 at 56° to its shortest bond (to Se) and η = 0.05, with Vzz in 10²¹ V/m².", "No quadrupole coupling is given as a value, since the f shell may be partly filled, and this calculation can't be relied on for which of its orbitals are filled.", "No hyperfine field is given, since at Np it usually comes mostly from the 5f electrons' orbital moment, which needs spin–orbit coupling.", "The remaining notes are on the crystal's structure and ground state.", "The ground state's band edges weren't searched for again with spin–orbit coupling, so its gap with that may be too wide."]}, "run_times": {"this_property": ["r²SCAN+rVV10 single point with electric field gradients (22 atoms, 72 k-points, spin-polarised, 800 eV cutoff): 14 min on 16 vCPUs (AMD EPYC)."]}}